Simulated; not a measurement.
{"formula": "Al5C3N", "space_group": "P6_3mc", "property": "point defect", "of": {"defect": "Al vacancy", "site": ["Al", "2b", "1/3", "2/3", 0.8946]}, "method": {"name": "HSE06 supercell at one k-point, with the atoms held where r²SCAN left them after a search in PBEsol, and corrected for its size", "program": "VASP 6.6.1, with our DFT code for the band gap and the permittivities, and pydefect 0.10.1 for the correction", "known_error": "This sort of defect wasn't checked systematically, but donors' levels deeper than 0.1 eV were 0.3 eV from measured ones on average, and anion vacancies' 0.5 eV."}, "notes": ["At a charge of −1 or above, the vacancy's holes can bond the anions around it in many ways. So further starting structures brought those anions together, or moved one towards the empty site. The most promising new structures, if any, were also relaxed in r²SCAN, and count where it finds them clearly lower. A still lower one isn't ruled out.", "The remaining notes are on the crystal's structure and ground state.", "A real form can lie above another if it is made at high pressure or temperature. DFT can also misrank two forms, as r²SCAN puts rutile above anatase, and hcp Co above bcc.", "The gap in r²SCAN is typically 20 to 30% too narrow, by our tests."], "caution": "Some of these results are doubtful; see the notes after them.", "structure": {"cell": {"a": 3.289, "c": 21.682}, "sites": [["Al", "2a", 0, 0, 0], ["Al", "2a", 0, 0, 0.1883], ["Al", "2b", "1/3", "2/3", 0.0846], ["Al", "2b", "1/3", "2/3", 0.3028], ["Al", "2b", "1/3", "2/3", 0.8946], ["C", "2a", 0, 0, 0.0985], ["C", "2a", 0, 0, 0.3455], ["C", "2b", "1/3", "2/3", 0.9817], ["N", "2b", "1/3", "2/3", 0.218]], "relaxed_in": "r²SCAN", "starting_structure": "a measured one from the Crystallography Open Database"}, "values": {"host_band_gap_eV": 1.63, "stable_charges": null, "transition_levels": [{"charges": "0/-1", "above_valence_band_eV": null, "below_conduction_band_eV": null}, {"charges": "-1/-2", "above_valence_band_eV": null, "below_conduction_band_eV": null}, {"charges": "-2/-3", "above_valence_band_eV": 1.14, "below_conduction_band_eV": 0.49}]}, "ground_state": {"method": "r²SCAN", "program": "our DFT code", "energy_above_hull_meV_per_atom": 55, "magnetic_order": "none"}, "notes_on_the_results": {"notes": ["Charges from +1 to −3 were calculated, in a supercell of 126 atoms whose images lie 8.7 Å apart. There, at one mean-value k-point, away from Γ, VASP relaxed 24 defect structures with PBEsol, and then, with r²SCAN, the best at each charge that the defect held. A relaxation stops, often at its first step in the second functional, once it is predicted to gain under 4 meV more in the first or 8 meV in the second, and that gain is counted. One that runs out of steps may have up to 50 meV left. The size correction (after Kumagai and Oba) uses a static permittivity of 13.8 to 14.4 by axis. Of three sites it is on the one that is lowest at a charge of −3, by 1.95 and 4.67 eV in PBEsol. Its other charges were started only there, and on another site its levels may differ. Of the five sites that Al has, only three were calculated.", "VASP then ran HSE06 on four of the defect's structures and on the perfect cell, with the atoms held. Those are the states that were stable in r²SCAN or might become so, and the hybrid hasn't tested any other charge. The valence-band top is the perfect cell's highest level, moved by r²SCAN's step from its k-point to the true top, and the gap of 1.6 eV is HSE06's by our DFT code.", "As the Fermi level rises through the gap, the defect's charge seems to go from 0 to −1, then −2, then −3. (0/−1) isn't settled: at a charge of 0, a further hole may well be held like the one before it, but this method can't show by how much. (−1/−2) isn't settled: at a charge of −1, a further hole may well be held like the one before it, but this method can't show by how much. (−2/−3) lies 1.14 eV above the valence-band top and 0.49 eV below the conduction-band bottom. It isn't known whether the defect can turn positive.", "Counting from the valence-band top, the study from r²SCAN's energies, in the same gap, has (0/−1) not settled; (−1/−2) not settled; (−2/−3) at 1.29 eV. Not all of that study's levels are settled.", "At a charge of −3, its 4 nearest C (at first 1.89 to 2.18 Å away) move about 0.2 Å outwards. At a charge of −2, with one unpaired electron and 59% of the atoms' spin on one C, its 4 nearest C (at first 1.89 to 2.18 Å away) move about 0.15 Å outwards.", "At a charge of +1, HSE06 leaves a force of 1.1 eV/Å, net of any in the perfect cell, on an atom of a localised state that misses being stable by 0.39 eV, so that state might gain up to some tenths of an eV by relaxing.", "These further numbers aren't settled. By HSE06's own states, at +1, −1, −2 and −3, (−1/−2) lies 0.16 eV inside the valence band, and (+1/−2) lies 0.01 eV above the valence-band top. The energy of so spread a hole depends on the cell. At its one k-point, the perfect crystal's highest filled level lies 0.10 eV below the valence-band top, and the hole gains up to 0.09 eV by exchange with itself.", "The study in r²SCAN has these doubts, which the hybrid hasn't tested. With the Fermi level at the valence-band top, C on Al's site and a distant vacancy of C together cost 2.2 eV less, so there this vacancy may turn into such a pair.", "The remaining notes are on the crystal's structure and ground state.", "Another structure of this formula, one from the Materials Project in space group P6_3/mmc, lies 9 meV per atom below the crystal."]}, "run_times": {"this_property": ["Our DFT code, r²SCAN single point (18 atoms, 98 k-points): 10 s on 4 vCPUs (AMD EPYC).", "Our DFT code, HSE06 single point (18 atoms, 128 k-points): 36 s on 16 vCPUs (AMD EPYC).", "Our DFT code, r²SCAN single point with band energies (18 atoms, 162 k-points, bands at 4 k-points): 32 s on 4 vCPUs (Intel Xeon).", "Our DFT code, r²SCAN DFPT Γ-point phonons, permittivity and Born charges with their ground state (18 atoms, 128 k-points, further k-points of its own for the field's response): 39 s on 16 vCPUs (AMD EPYC).", "pydefect, finite-size charge corrections, 30 runs: 2 to 5 s each on 4 vCPUs (AMD EPYC), summing to 90 s.", "Its runs, timed or not, include those on the perfect crystal, and the semilocal search for the defect's structures."]}}